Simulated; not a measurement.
{"formula": "Zr2Nb4C3Sb3", "space_group": "C2/c", "property": "plasma frequency and Fermi velocity", "method": {"name": "r²SCAN", "program": "The DFT code and BoltzTraP2 26.3.1", "known_error": "In our tests on 28 metals, its plasma frequencies missed the measured ones by 13% in the median and were mostly too high, most of all in the magnets Fe and FeSn, at 1.7 and 2.6 times the measured."}, "notes": ["BoltzTraP2 interpolated the bands from 8807 irreducible k-points. The sums over the Fermi surface are at 300 K, without spin–orbit coupling. The plasma frequency is Drude's, unscreened. All electrons are taken to have one mean free path λ, which isn't calculated. Correlations that make electrons heavier are left out."], "values": {"plasma_frequency_eV": 3.04, "rms_fermi_velocity_1e5_m_per_s": 4.22, "resistivity_times_mean_free_path_1e-16_ohm_m2": 24.3, "lowest_plasma_frequency_eV": 2.8, "highest_plasma_frequency_eV": 3.42, "resistivity_times_mean_free_path_along_best_axis_1e-16_ohm_m2": 20.5, "resistivity_times_mean_free_path_along_worst_axis_1e-16_ohm_m2": 28.0}, "structure": {"cell": {"a": 10.249, "b": 5.931, "c": 13.57, "beta": 104.55}, "sites": [["Zr", "8f", 0.0517, 0.0824, 0.9072], ["Nb", "8f", 0.1105, 0.4151, 0.0807], ["Nb", "8f", 0.2238, 0.4176, 0.4194], ["C", "4c", 0.25, 0.25, 0], ["C", "8f", 0.0833, 0.2504, 0.4999], ["Sb", "4e", 0, 0.5675, 0.25], ["Sb", "8f", 0.175, 0.092, 0.2499]], "relaxed_in": "r²SCAN", "starting_structure": "a calculated one from the Open Quantum Materials Database"}, "ground_state": {"method": "r²SCAN", "program": "dft", "energy_above_hull_meV_per_atom": 59, "magnetic_order": "none"}, "notes_on_the_results": {"notes": ["The plasma frequency is 3.42 eV at 6° from [101], 2.87 along b and 2.80 at 10° from [10−1], with a root mean square of 3.04. On their own k-mesh, these sums have 0.33 states per eV and atom at the Fermi level.", "The resistivity times λ is 20.5 × 10⁻¹⁶ Ω m² at 7° from [101], 25.8 along b and 28.0 at 10° from [10−1], with a harmonic mean of 24.3."]}, "run_times": {"this_property": ["r²SCAN single point with band energies, 24 runs (24 atoms, 144 k-points): from 13 s (bands at 57 k-points) to 3.8 min (bands at 881 k-points) on 16 vCPUs, summing to 41 min.", "BoltzTraP2, band interpolation and Boltzmann transport, 5 runs (24 atoms, 10 bands): from 2 s (57 irreducible k-points) to 48 s (2,992 irreducible k-points) on 4 vCPUs (AMD EPYC), summing to 62 s.", "BoltzTraP2, band interpolation and Boltzmann transport (24 atoms, 10 bands, 8,807 irreducible k-points): 3.3 min on 32 vCPUs (Intel Xeon).", "Together these used 13 vCPU-hours."]}}